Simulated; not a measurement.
{"formula": "Sc6CoNi2", "space_group": "Immm", "property": "altermagnetism and spin splitting", "method": {"name": "r²SCAN", "program": "dft", "known_error": "Its classing of a given order agreed with a second analysis for all 137 antiferromagnets in our tests, so it is as sure as the calculated order and structure."}, "notes": ["The remaining notes are on the crystal's structure and ground state.", "r²SCAN puts the magnetic metals Cr, Fe and Co too low in energy beside many of their compounds, so one that has been made can seem unstable, most of all where that element is among its competing phases.", "r²SCAN can give a metal moments that are too large, or that the real one lacks, and can choose the wrong order."], "structure": {"cell": {"a": 8.691, "b": 8.779, "c": 8.831}, "sites": [["Sc", "8l", 0, 0.3291, 0.2952], ["Sc", "8m", 0.1756, 0, 0.2618], ["Sc", "8n", 0.1883, 0.2574, 0], ["Co", "2a", 0, 0, 0], ["Co", "2d", 0.5, 0, 0.5], ["Ni", "4e", 0.3478, 0, 0], ["Ni", "4h", 0, 0.126, 0.5]], "relaxed_in": "r²SCAN", "starting_structure": "a calculated one from the Alexandria database"}, "values": {"is_altermagnet": false, "largest_spin_moment_within_a_sphere_μB": 1.36}, "ground_state": {"method": "r²SCAN", "program": "dft", "energy_above_hull_meV_per_atom": 38, "magnetic_order": "antiferromagnetic"}, "notes_on_the_results": {"notes": ["In the calculated order, spins are opposed in all of the Co1–Co2 pairs at 4.39 Å and in none at 6.20 Å. An element's sites are numbered as they come in the structure. The real crystal's pattern can be another.", "It isn't an altermagnet, since a translation takes one spin's atoms to the other's, which makes the two spins' bands the same at every k-point. None of the orders that were searched is one."]}}